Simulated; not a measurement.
{"formula": "Er5Ir4Si10", "space_group": "P4/mbm", "property": "plasma frequency and Fermi velocity", "method": {"name": "r²SCAN", "program": "Our DFT code and BoltzTraP2 26.3.1", "known_error": "In our tests on 28 metals, its plasma frequencies missed the measured ones by 13% in the median and were mostly too high, most of all in the magnets Fe and FeSn, at 1.7 and 2.6 times the measured."}, "notes": ["BoltzTraP2 interpolated the bands from 106 irreducible k-points. The sums over the Fermi surface are at 300 K, without spin–orbit coupling. The plasma frequency is Drude's, unscreened. All electrons are taken to have one mean free path λ, which isn't calculated. Correlations that make electrons heavier are left out.", "The remaining notes are on the crystal's structure and ground state.", "Er is calculated as trivalent, with its 4f electrons held in the core, so their moment and levels are left out. Its PAW file is pslibrary's, regenerated with an added f projector that was set by agreement with VASP.", "The ground state's values with spin–orbit coupling are our DFT code's without it, plus the changes that VASP finds in r²SCAN, since our DFT code can't add it with our PAW files that hold 4f electrons in the core."], "values": {"plasma_frequency_eV": 2.91, "rms_fermi_velocity_1e5_m_per_s": 4.03, "resistivity_times_mean_free_path_1e-16_ohm_m2": 25.1, "lowest_plasma_frequency_eV": 1.98, "highest_plasma_frequency_eV": 4.18, "resistivity_times_mean_free_path_along_best_axis_1e-16_ohm_m2": 13.0, "resistivity_times_mean_free_path_along_worst_axis_1e-16_ohm_m2": 47.3}, "structure": {"cell": {"a": 12.543, "c": 4.222}, "sites": [["Er", "2a", 0, 0, 0], ["Er", "4h", 0.1148, 0.6148, 0.5], ["Er", "4h", 0.3253, 0.8253, 0.5], ["Ir", "8i", 0.0199, 0.2448, 0], ["Si", "4g", 0.4336, 0.9336, 0], ["Si", "8i", 0.1642, 0.7986, 0], ["Si", "8j", 0.0028, 0.1564, 0.5]], "relaxed_in": "r²SCAN", "starting_structure": "a calculated one from the Materials Project"}, "ground_state": {"method": "r²SCAN", "program": "our DFT code", "energy_above_hull_meV_per_atom": 12, "magnetic_order_without_4f_moments": "none"}, "notes_on_the_results": {"notes": ["The plasma frequency is 1.98 eV in the ab plane and 4.18 along c, with a root mean square of 2.91. On their own k-mesh, these sums have 0.35 states per eV and atom at the Fermi level.", "The resistivity times λ is 47.3 × 10⁻¹⁶ Ω m² in the ab plane and 13.0 along c, with a harmonic mean of 25.1."]}, "run_times": {"this_property": ["Our DFT code, r²SCAN single point with band energies, 5 runs (38 atoms, 80 k-points): from 20 s (bands at 21 k-points) to 1.8 min (bands at 320 k-points) on 16 vCPUs (AMD EPYC), summing to 4.8 min.", "BoltzTraP2, band interpolation and Boltzmann transport, 3 runs (38 atoms, 15 bands): from 2 s (21 irreducible k-points) to 3 s (106 irreducible k-points) on 4 vCPUs (Intel Xeon), summing to 7 s.", "Together these used 78 vCPU-minutes."]}}